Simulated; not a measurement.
{"formula": "Cd4OS3", "space_group": "Pmn2_1", "property": "point defect", "of": {"defect": "interstitial O"}, "method": {"name": "HSE06 supercell at one k-point, with the atoms held where r²SCAN left them after a search in PBEsol, and corrected for its size", "program": "VASP 6.6.1, with our DFT code for the band gap and the permittivities, and pydefect 0.10.1 for the correction"}, "notes": ["Charges from +2 to −2 were calculated, in a supercell of 48 atoms whose images lie 9.5 Å apart. There, at one mean-value k-point, away from Γ, VASP relaxed 18 defect structures with PBEsol, and then, with r²SCAN, the best at each charge that the defect held. A relaxation stops, often at its first step in the second functional, once it is predicted to gain under 4 meV more in the first or 8 meV in the second, and that gain is counted. One that runs out of steps may have up to 50 meV left. The size correction (after Kumagai and Oba) uses a static permittivity of 9.5 to 10.3 by axis.", "Each charge's spin was chosen at a k-point that splits degenerate levels, and in PBEsol unless another came close there, so a higher one may be the true one. Only its likeliest places were calculated, so a lower one may have been missed. Only the nearest neighbours are listed, so longer bonds may be left out.", "The remaining notes are on the crystal's structure and ground state.", "The gap of an oxide of Zn, Cd, In or tetravalent Sn in r²SCAN is often half the real one."], "caution": "Some of these results are doubtful; see the notes after them.", "structure": {"cell": {"a": 8.03, "b": 6.96, "c": 6.507}, "sites": [["Cd", "2a", 0, 0.1262, 0], ["Cd", "2a", 0, 0.8214, 0.4485], ["Cd", "4b", 0.2285, 0.6793, 0.0023], ["O", "2a", 0, 0.8263, 0.1096], ["S", "2a", 0, 0.1543, 0.6091], ["S", "4b", 0.2465, 0.3294, 0.1117]], "relaxed_in": "r²SCAN", "starting_structure": "a calculated one from the Alexandria database"}, "values": {"host_band_gap_eV": 1.77, "stable_charges": [1, 0], "transition_levels": [{"charges": "+1/0", "above_valence_band_eV": 0.91, "below_conduction_band_eV": 0.86}]}, "ground_state": {"method": "r²SCAN", "program": "our DFT code", "energy_above_hull_meV_per_atom": 37, "magnetic_order": "none"}, "notes_on_the_results": {"notes": ["VASP then ran HSE06 on three of the defect's structures and on the perfect cell, with the atoms held. Those are the states that were stable in r²SCAN or might become so, and the hybrid hasn't tested any other charge. The valence-band top is the perfect cell's highest level, moved by r²SCAN's step from its k-point to the true top, and the gap of 1.8 eV is HSE06's by our DFT code.", "As the Fermi level rises through the gap, the defect's charge goes from +1 to 0. (+1/0) lies 0.91 eV above the valence-band top and 0.86 eV below the conduction-band bottom. No negative state was found to be stable in the gap.", "Counting from the valence-band top, the study from r²SCAN's energies, in the same gap, has (+1/0) at 0.86 eV.", "At a charge of 0, it has 1 S at 1.65 Å. At a charge of +1, with one unpaired electron and 90% of the atoms' spin on one S and one O, it has 1 S at 1.58 Å.", "At a charge of +1, HSE06 leaves a force of 1.1 eV/Å, net of any in the perfect cell, on an atom, so that state might gain up to some tenths of an eV by relaxing."], "on_the_method": {"known_error": "This sort of defect wasn't checked systematically, but donors' levels deeper than 0.1 eV were 0.3 eV from measured ones on average, and anion vacancies' 0.5 eV."}}, "run_times": {"this_property": ["Our DFT code, r²SCAN single point (16 atoms, 36 k-points): 18 s on 4 vCPUs (AMD EPYC).", "Our DFT code, HSE06 single point (16 atoms, 54 k-points): 3.5 min on 16 vCPUs (AMD EPYC).", "Our DFT code, r²SCAN single point with band energies (16 atoms, 54 k-points, bands at 4 k-points): 21 s on 4 vCPUs (AMD EPYC).", "Our DFT code, r²SCAN DFPT Γ-point phonons, permittivity and Born charges with their ground state (16 atoms, 72 k-points, 336-point k-mesh for the density and further k-points of its own for the field's response): 6.7 min on 16 vCPUs (AMD EPYC).", "pydefect, finite-size charge corrections, 19 runs: 1 to 3 s each on 4 vCPUs, summing to 43 s.", "Its runs, timed or not, include those on the perfect crystal, and the semilocal search for the defect's structures."]}}